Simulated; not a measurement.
{"formula": "Ba2Ir4Sn3Sb", "space_group": "P-4m2", "property": "Mössbauer parameters", "of": {"nucleus": "193Ir"}, "method": {"name": "r²SCAN", "program": "dft", "known_error": "These runs use's own PAW data, which differ from the ground state's."}, "notes": ["Spin–orbit coupling is left out, which can move the gradients at and beside Ir, Sn and Sb. In our tests it moved some heavy elements' by next to nothing, and Bi's in Bi₂Se₃ by over half."], "values": {"sites": {"Ir1": {"isomer_shift_mm_per_s": -0.67, "quadrupole_splitting_mm_per_s": 0.79, "Vzz_1e21_V_per_m2": 5.1, "asymmetry": 0, "Vzz_axis": "along c"}, "Ir2": {"isomer_shift_mm_per_s": -0.69, "quadrupole_splitting_mm_per_s": 0.85, "Vzz_1e21_V_per_m2": 5.53, "asymmetry": 0, "Vzz_axis": "along c"}, "Ir3": {"isomer_shift_mm_per_s": 0.12, "quadrupole_splitting_mm_per_s": 1.98, "Vzz_1e21_V_per_m2": 11.8, "asymmetry": 0.76, "Vzz_axis": "at right angles to c"}}, "mean_isomer_shift_mm_per_s": -0.28}, "structure": {"cell": {"a": 4.644, "c": 10.777}, "sites": [["Ba", "2g", 0, 0.5, 0.2467], ["Ir", "1a", 0, 0, 0], ["Ir", "1b", 0.5, 0.5, 0], ["Ir", "2g", 0, 0.5, 0.6229], ["Sn", "1c", 0.5, 0.5, 0.5], ["Sn", "2g", 0, 0.5, 0.8741], ["Sb", "1d", 0, 0, 0.5]], "relaxed_in": "r²SCAN", "starting_structure": "a calculated one from the Alexandria database"}, "ground_state": {"method": "r²SCAN", "program": "dft", "energy_above_hull_meV_per_atom": 59, "magnetic_order": "none"}, "notes_on_the_results": {"notes": ["The parameters are for atoms at rest. Velocities are for the γ ray of 73 keV. The splitting has the sign of eQVzz, for the ground level's tabulated quadrupole moment Q of +751 mb (Stone, IAEA, INDC(NDS)-0833, 2021). A site's number counts its element's sites in the structure's order.", "By Löwdin's projections in the DFT code, Ir1's d orbitals hold 8.20 electrons, and dxy + dx²−y² − (dxz + dyz)/2 − dz² is −0.27, with z along the axis of Vzz; Ir2's d orbitals hold 8.20 electrons, and dxy + dx²−y² − (dxz + dyz)/2 − dz² is −0.26, with z along the axis of Vzz; Ir3's d orbitals hold 8.26 electrons, and dxy + dx²−y² − (dxz + dyz)/2 − dz² is +0.04, with z along the axis of Vzz. These counts move charge from anions to cations, so they compare only between sites with like neighbours, and to about 0.03 electron. A positive imbalance makes Vzz more positive, but uneven p orbitals, which aren't counted, often outweigh it.", "The isomer shift is against Ir metal, from the density at the nucleus by a straight line that is fitted to the measured shifts of 7 sites. So few sites make the known error itself unsure, and five of them are complex ions, which we calculated in salts of our own choice."]}, "run_times": {"this_property": ["r²SCAN single point with electric field gradients (10 atoms, 1,690 k-points): 3.5 min on 4 vCPUs (Intel Xeon).", "r²SCAN single point with electric field gradients on a coarser k-mesh as a check (10 atoms, 784 k-points): 41 s on 4 vCPUs (Intel Xeon).", "r²SCAN single point (10 atoms, 384 k-points): 29 s on 4 vCPUs (AMD EPYC).", "Together these used 19 vCPU-minutes."]}}